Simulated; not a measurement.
{"formula": "Na3Tl3AgCl8", "space_group": "C2/m", "property": "orbital make-up of the electronic states", "method": {"name": "r²SCAN+rVV10, with Löwdin's projections of the states", "program": "our DFT code", "known_error": "In our tests on 61 crystals, our DFT code and VASP agreed within 0.05 eV on a centre and 1 point on a share nine times in ten, but another choice of orbitals often changes a share by 10 to 60% of itself, and typically moves a centre by 0.1 eV, or by 0.3 for an early metal's d and 0.7 for a metal's p."}, "notes": ["Our DFT code projects the states on free atoms' orbitals, made orthogonal by Löwdin's method, and our own script averages over energy, so counts and shares are approximate.", "A shell's centre is the mean energy of the middle 80% of its filled states, over all its element's atoms, and its marks are the means around their 10% and 90% points. Its count includes its share of the bonds, so a formally empty shell has one too.", "Energies are from the valence-band top, and states are counted down to −12 eV, or −17 for Tl 6s, Tl 6p and Cl 3p. A shell may have gaps between its marks, so its centre is a mean and needn't be a level. Weight in a distant band can pull a mark far out, and the centre too.", "The shares of the highest filled and the lowest empty state are means over any states that are degenerate with them. Those within 0.3 eV can differ, since a flatter band nearby can outweigh that state.", "The rest of the states lies in shells that aren't named, such as most elements' outer s, or in no orbital, as between the atoms. Most metals' empty p shells aren't projected on, so their neighbours' counts and shares take in part of that weight.", "These states are calculated without spin–orbit coupling, which would split Tl 6p.", "The remaining notes are on the crystal's structure and ground state.", "Without a U, the gap in r²SCAN+rVV10 of a compound with moments on an open d shell can be several times too narrow.", "r²SCAN+rVV10 can choose the wrong magnetic order, or give one to a crystal that really has none."], "caution": "The crystal's structure or ground state is in some doubt; see the notes after the results.", "structure": {"cell": {"a": 13.766, "b": 8.075, "c": 8.687, "beta": 121.9}, "sites": [["Na", "2a", 0, 0, 0], ["Na", "4e", 0.25, 0.25, 0], ["Tl", "2d", 0, 0.5, 0.5], ["Tl", "4f", 0.25, 0.25, 0.5], ["Ag", "2b", 0, 0.5, 0], ["Cl", "4i", 0.2361, 0, 0.2082], ["Cl", "4i", 0.29, 0, 0.8139], ["Cl", "8j", 0.0134, 0.2555, 0.7943]], "relaxed_in": "r²SCAN+rVV10", "starting_structure": "a calculated one from the Alexandria database"}, "values": {"filled_shells": {"Tl 6s": {"electrons_per_atom": 1.9, "centre_eV": -3.19, "lower_mark_eV": -4.8, "upper_mark_eV": -0.4}, "Tl 6p": {"electrons_per_atom": 0.8, "centre_eV": null, "lower_mark_eV": null, "upper_mark_eV": -1.6}, "Ag 4d": {"electrons_per_atom": 9.5, "centre_eV": -3.12, "lower_mark_eV": -4.4, "upper_mark_eV": -1.1}, "Cl 3p": {"electrons_per_atom": 5.6, "centre_eV": -1.92, "lower_mark_eV": -3.6, "upper_mark_eV": -0.6}}, "shares_within_0.3_eV_of_the_valence_band_top_percent": {"Cl 3p": 70, "Tl 6s": 16, "Ag 4d": 12, "the rest": 1}, "shares_within_0.3_eV_of_the_conduction_band_bottom_percent": {"Cl 3p": 60, "Ag 4d": 36, "Tl 6p": 1, "the rest": 2}, "shares_of_the_highest_filled_state_percent": {"Cl 3p": 74, "Tl 6s": 26, "the rest": 1}, "shares_of_the_lowest_empty_state_percent": {"Cl 3p": 57, "Ag 4d": 37, "Tl 6p": 3, "Tl 6s": 1, "the rest": 3}}, "ground_state": {"method": "r²SCAN+rVV10", "program": "our DFT code", "energy_above_hull_meV_per_atom": 82, "magnetic_order": "antiferromagnetic"}, "notes_on_the_results": {"notes": ["Part of Tl 6p lies far down, among the s bands, which pull its lower mark down to −14.1 eV, and can pull its centre too, which comes out at −4.68 eV, so neither is given as a value.", "The remaining notes are on the crystal's structure and ground state.", "The ground state's band edges weren't searched for again with spin–orbit coupling, so its gap with that may be too wide."]}, "run_times": {"this_property": ["Our DFT code, r²SCAN+rVV10 single point with density of states (30 atoms, 48 k-points, 245-point k-mesh for the density of states, spin-polarised): 2.1 min on 16 vCPUs (AMD EPYC)."]}}